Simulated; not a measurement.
{"formula": "Ca2PdGa10", "space_group": "I4/mmm", "property": "plasma frequency and Fermi velocity", "method": {"name": "r²SCAN", "program": "The DFT code and BoltzTraP2 26.3.1", "known_error": "In our tests on 28 metals, its plasma frequencies missed the measured ones by 13% in the median and were mostly too high, most of all in the magnets Fe and FeSn, at 1.7 and 2.6 times the measured."}, "notes": ["BoltzTraP2 interpolated the bands from 1380 irreducible k-points. The sums over the Fermi surface are at 300 K, without spin–orbit coupling. The plasma frequency is Drude's, unscreened. All electrons are taken to have one mean free path λ, which isn't calculated. Correlations that make electrons heavier are left out."], "structure": {"cell": {"a": 4.286, "c": 27.15}, "sites": [["Ca", "4e", 0, 0, 0.1443], ["Pd", "2a", 0, 0, 0], ["Ga", "4d", 0, 0.5, 0.25], ["Ga", "4e", 0, 0, 0.3042], ["Ga", "4e", 0, 0, 0.3941], ["Ga", "8g", 0, 0.5, 0.0517]], "relaxed_in": "r²SCAN", "starting_structure": "a calculated one, made by putting other elements into a structure from the Materials Project or the Crystallography Open Database and relaxing it with the learned potential PET-OMat"}, "values": {"plasma_frequency_eV": 5.03, "rms_fermi_velocity_1e5_m_per_s": 8.57, "resistivity_times_mean_free_path_1e-16_ohm_m2": 17.6, "lowest_plasma_frequency_eV": 3.26, "highest_plasma_frequency_eV": 5.71, "resistivity_times_mean_free_path_along_best_axis_1e-16_ohm_m2": 13.8, "resistivity_times_mean_free_path_along_worst_axis_1e-16_ohm_m2": 39.9}, "ground_state": {"method": "r²SCAN", "program": "dft", "energy_above_hull_meV_per_atom": 0, "magnetic_order": "none"}, "notes_on_the_results": {"notes": ["The plasma frequency is 5.71 eV in the ab plane and 3.26 along c, with a root mean square of 5.03. On their own k-mesh, these sums have 0.25 states per eV and atom at the Fermi level.", "The resistivity times λ is 13.8 × 10⁻¹⁶ Ω m² in the ab plane and 39.9 along c, with a harmonic mean of 17.6."]}, "run_times": {"this_property": ["r²SCAN single point with band energies, 9 runs (13 atoms, 243 k-points): from 9 s (bands at 40 k-points) to 56 s (bands at 1,380 k-points) on 16 vCPUs (AMD EPYC), summing to 3.9 min.", "BoltzTraP2, band interpolation and Boltzmann transport, 5 runs (13 atoms): from 4 s (4 bands, 40 irreducible k-points) to 17 s (5 bands, 1,380 irreducible k-points) on 4 vCPUs (AMD EPYC), summing to 39 s.", "Together these used 65 vCPU-minutes."]}}